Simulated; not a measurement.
{"formula": "SrIrAl2", "space_group": "R3m", "property": "optical response and colour of a metal", "method": {"name": "r²SCAN", "program": "dft", "known_error": "In our tests on 21 metals, its reflectance near 633 nm missed the measured one by 4 percentage points in the median, but by 19 to 28 in copper, TiN and AuAl₂, and in an earlier test by 38 in VN."}, "notes": ["The spectrum is that of independent particles, without local fields or spin–orbit coupling. The free electrons' damping isn't calculated, but taken as 0.1 eV. The transitions between bands are smeared by 0.1 eV, and their lifetimes, which would smooth peaks and dips, are left out.", "A reflectance is a flat surface's at normal incidence, and the colour is that of its mirror reflection in daylight. They and ε are means over polarisations. The film is free-standing and has that mean ε, and the sunlight is AM1.5G. The sphere is far smaller than the wavelength, and a value for a range is a mean over photon energy.", "The lowest plasmon is taken as the first energy at which ε₁ rises through zero with an ε₂ under 2, or under 5 if that zero is sharp. The strongest peak of energy loss can lie far higher. Over 8 eV ε₁ often grazes zero, so the plasmon can be many eV wide, and another zero could have counted. Its energy hasn't been tested against measurement."], "structure": {"cell": {"a": 4.338, "c": 17.111}, "sites": [["Sr", "3a", 0, 0, 0], ["Ir", "3a", 0, 0, 0.1829], ["Al", "3a", 0, 0, 0.5265], ["Al", "3a", 0, 0, 0.8119]], "relaxed_in": "r²SCAN", "starting_structure": "a calculated one from the Alexandria database"}, "values": {"unscreened_plasma_energy_of_free_electrons_eV": 4.43, "least_unscreened_plasma_energy_over_polarisations_eV": 1.58, "polarisation_of_plasmon_and_onset": "across c", "lowest_plasmon_eV": 12.86, "interband_onset_eV": null, "reflectance_percent": {"450 nm": 46, "550 nm": 56, "633 nm": 60, "650 nm": 60}, "permittivity_at_633_nm": {"ε1": -7.7, "ε2": 11}, "interband_ε2": {"0.5 eV": 13, "0.75 eV": 34, "1 eV": 29, "1.25 eV": 30, "1.5 eV": 20, "2 eV": 10, "3 eV": 5.4, "5 eV": 5.3}, "plasmonic_quality_−ε1/ε2_at_633_nm": 0.72, "colour_CIELAB": {"L*": 80, "a*": 2, "b*": 11, "C*": 11}, "sunlight_absorbed_by_an_opaque_piece_percent": 42, "daylight_through_a_10_nm_film_percent": 45, "width_of_hyperbolic_range_eV": 0.23, "absorption_of_a_small_sphere_in_water_um2_per_um3": {"400 to 700 nm": 29, "700 to 1350 nm": 6.2}, "mean_interband_ε2_from_800_to_2500_nm": 27}, "ground_state": {"method": "r²SCAN", "program": "dft", "energy_above_hull_meV_per_atom": 46, "magnetic_order": "none"}, "notes_on_the_results": {"notes": ["The free electrons' plasma energy is 4.43 eV (5.3 across c and 1.6 along c). The plasmon is given for light polarised across c, where the crystal conducts best. That polarisation's ε₁ first rises through zero at 3.71 eV, but with an ε₂ of 3.5 that is too damped to count as a plasmon. With such a loss a zero counts only if its width is under a fifth of its energy, and this one's width is 1.27 eV. The lowest zero that is sharp, or has little loss, is the plasmon at 12.86 eV.", "Up to 8 eV, the mean ε₂ of the transitions between bands has local peaks of 33 at 0.8 eV, 5.9 at 4.8 eV and 6.3 at 5.8 eV. For light polarised across c, the ε₂ of the transitions between bands is already over 1 at 0.3 eV, the lowest energy that is looked at, so no onset is given. A clear window, in which it stays under 1 just above the plasmon, is looked for only where the plasmon lies under 5 eV.", "At 633 nm, by axis, ε is −13 + 11i across c and 3.8 + 9.2i along c. Depending on the polarisation, it reflects 73% across c and 35% along c, a contrast of 38 points.", "Between 0.5 and 5 eV, a small sphere of it in water absorbs with its most prominent peak at 3.25 eV, where its cross-section for each volume is 72 μm² per μm³ and ε is −2.8 + 3.6i for the polarisation that absorbs most. The sphere's plasmon needs ε₁ near −3.5 and a small ε₂.", "From 0.35 eV to 0.58 eV the crystal is hyperbolic: ε₁ is negative for one polarisation and positive for another, and in both larger in size than ε₂. The loss matters least at 0.56 eV, where ε is −42 + 32i across c and 19 + 15i along c. Its lower end is set by the positive ε₁, and just beyond it ε is 11 + 11i along c. Its upper end is set by the negative ε₁, and just beyond it ε is −32 + 33i across c.", "The remaining notes are on the crystal's structure and ground state.", "The crystal lies 46 meV per atom above another structure of this formula, one built by analogy with a form of SrIrIn₂, in space group Cmcm."]}, "run_times": {"this_property": ["r²SCAN single point with independent-particle optics (4 atoms, 700 k-points, 175-point k-mesh for the optics, 54 bands, k·p interpolation between the k-points): 44 s on 4 vCPUs (Intel Xeon)."]}}